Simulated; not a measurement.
{"formula": "Na(H3PO4)(HSO4)", "space_group": "P2_1", "property": "surface energy and band edges", "of": {"face": "(0 0 1)", "termination": "H, with O at 0.49 Å, O at 1.10 Å and P at 1.62 Å beneath it as cut"}, "method": {"name": "r²SCAN+rVV10 on a slab, with HSE06 for the band edges that are marked so", "program": "dft", "known_error": "In our tests on ten faces, ionisation energies were on average 0.4 eV off in HSE06 and 0.8 in r²SCAN, and up to 1.1 and 1.7 too low (MgO), and seven faces' affinities 0.3 and 0.4 eV off on average, and up to 0.9 and 1.2; the surface energy is untested."}, "notes": ["The band edges are the crystal's own, and leave out the face's states in the gap.", "Layers, chains or molecules can stay where the learned potential left them, with forces under the limit, so the outer atoms' moves are unsure.", "The cut isn't flat, but goes round some atoms.", "The cut breaks only hydrogen bonds, 5.5 H···O (1.58 Å) per nm², for the two new faces together.", "The slab is bare and stoichiometric. A learned potential (PET-OMat) chose its cut and starting positions, from which r²SCAN+rVV10 relaxed it, with its middle held. A reconstruction may have been missed.", "The remaining notes are on the crystal's structure and ground state.", "The gap in r²SCAN+rVV10 is typically 20 to 30% too narrow, by our tests."], "caution": "Some of these results are doubtful; see the notes after them.", "structure": {"cell": {"a": 5.416, "b": 6.71, "c": 8.483, "beta": 96.43}, "sites": [["Na", "2a", 0.0133, 0, 0.4461], ["H", "2a", 0.0884, 0.6398, 0.927], ["H", "2a", 0.1552, 0.5504, 0.2476], ["H", "2a", 0.4325, 0.0427, 0.868], ["H", "2a", 0.4556, 0.516, 0.7761], ["P", "2a", 0.1235, 0.251, 0.8803], ["S", "2a", 0.4588, 0.2676, 0.3613], ["O", "2a", 0.0105, 0.6374, 0.2664], ["O", "2a", 0.0466, 0.7643, 0.9853], ["O", "2a", 0.1799, 0.4596, 0.8286], ["O", "2a", 0.2862, 0.2766, 0.4802], ["O", "2a", 0.2798, 0.7684, 0.5791], ["O", "2a", 0.3622, 0.1361, 0.9429], ["O", "2a", 0.3999, 0.0609, 0.2801], ["O", "2a", 0.3999, 0.4234, 0.2396]], "relaxed_in": "r²SCAN+rVV10", "starting_structure": "a calculated one from the Materials Project", "slab": {"atoms": 90, "thickness_A": 25.3, "surface_cell": {"a": 5.42, "b": 6.71, "gamma": 90.0}}}, "values": {"surface_energy_J_per_m2": 0.28, "cleavage_energy_meV_per_A2": 35.3, "ionisation_energy_eV": 7.36, "electron_affinity_eV": 0.83, "ionisation_energy_hse06_eV": 8.23, "electron_affinity_hse06_eV": 0.39, "gap_at_face_eV": 6.37, "empty_surface_states_below_conduction_bottom_eV": 0.16, "tensile_surface_stress_averaged_over_directions_N_per_m": 0.1, "outer_atoms_move_out_from_slab_middle_A": {"H": -0.19}}, "ground_state": {"method": "r²SCAN+rVV10", "program": "dft", "energy_above_hull_meV_per_atom": 0, "magnetic_order": "none"}, "notes_on_the_results": {"notes": ["The lowest of the face's empty states lies only 0.99 eV under the vacuum level, and so may reach well outside the face.", "The gap is wider than any in our tests, so the band edges may be off by more than in those.", "Another cut of this face gives 0.39 J/m²."]}, "run_times": {"this_property": ["The learned potential PET-OMat, first guess at the structure, which DFT may not use (30 atoms): 15 s on 4 vCPUs (AMD EPYC).", "The learned potential PET-OMat, screening and relaxations of candidate slabs, 4 runs: from 5.2 min (at most 128 atoms, 1 face) to 17 min (at most 128 atoms, 12 faces) on 16 vCPUs (AMD EPYC), summing to 34 min.", "r²SCAN+rVV10 relaxation in a fixed cell, 9 runs (cell with vacuum): from 26 s (60 atoms, 9 k-points, 8 steps) to 81 s (90 atoms, 6 k-points, 10 steps) on 16 vCPUs (Intel Xeon), summing to 9.0 min.", "r²SCAN+rVV10 single point, 14 runs: from 9 s (30 atoms, 54 k-points) to 43 s (150 atoms, 9 k-points, cell with vacuum) on 16 vCPUs, summing to 5.4 min.", "r²SCAN+rVV10 single point, 2 runs (30 atoms, 36 k-points): 19 s each on 4 vCPUs (Intel Xeon).", "r²SCAN+rVV10 single point with band energies, 4 runs (cell with vacuum): from 96 s (90 atoms, 12 k-points, bands at 22 k-points) to 1.9 min (150 atoms, 6 k-points, bands at 14 k-points) on 16 vCPUs (Intel Xeon), summing to 7.2 min.", "r²SCAN+rVV10 single point with band energies, 2 runs (30 atoms, bands at 1 k-point): 15 s (24 k-points) and 23 s (30 k-points) on 4 vCPUs (Intel Xeon).", "HSE06 single point with band energies (30 atoms, 24 k-points, bands at 1 k-point): 30 s on 16 vCPUs (AMD EPYC).", "HSE06 single point, 4 runs (cell with vacuum): from 45 s (60 atoms, 6 k-points) to 86 s (90 atoms, 4 k-points) on 16 vCPUs (Intel Xeon), summing to 4.3 min.", "Together these used 16 vCPU-hours.", "These runs were for 5 cuts of its faces together."]}}